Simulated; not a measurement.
{"formula": "Ba3V2O7", "space_group": "I4/mmm", "property": "surface energy and band edges", "of": {"face": "(0 0 1)", "termination": "BaO, with VO2 at 1.81 Å beneath it as cut"}, "method": {"name": "r²SCAN+U (U = 1 eV on V) on a slab", "program": "dft", "known_error": "Magnets with a gap are untested, and on ten faces of other crystals ionisation energies were on average 0.8 eV too low in r²SCAN and 0.4 eV off in HSE06, and up to 1.7 and 1.1 too low. No slab in those tests had a U."}, "notes": ["Those differ slightly, which adds to the error of any difference between the runs, and can by itself fail a check.", "The slab was started in the crystal's magnetic order, and no other was tried at the face.", "The moments are sizes, for each element's outermost atoms, however deep those lie. Each is within a sphere whose radius is about 0.4 of its atom's shortest bond, so a change in that bond at the face changes the value by that alone.", "The cut breaks 12.3 Ba–O (2.85 Å) bonds per nm², for the two new faces together.", "In the slab's middle, the orbitals that have a U started from the crystal's own filling. Near its faces they went on from a thinner slab's, which had started from that too. The free atoms were slightly shaken. The outer ions' other fillings weren't searched, and one may lie lower.", "The slab is bare and stoichiometric. A learned potential (PET-OMat) chose its cut and starting positions, from which r²SCAN+U relaxed it, with its middle held. A reconstruction may have been missed.", "The remaining notes are on the crystal's structure and ground state.", "r²SCAN+U can choose the wrong magnetic order, or give one to a crystal that really has none.", "A U can give moments to a compound with one d electron that really has none, as it does the metal SrVO₃, and VO₂, whose ions really pair."], "caution": "Some of these results are doubtful; see the notes after them.", "structure": {"cell": {"a": 4.03, "c": 20.74}, "sites": [["Ba", "2a", 0, 0, 0], ["Ba", "4e", 0, 0, 0.1796], ["V", "4e", 0, 0, 0.4054], ["O", "2b", 0, 0, 0.5], ["O", "4e", 0, 0, 0.3169], ["O", "8g", 0, 0.5, 0.0938]], "relaxed_in": "r²SCAN+U (U = 1 eV on V)", "starting_structure": "a calculated one from the Open Quantum Materials Database", "slab": {"atoms": 48, "thickness_A": 20.7, "surface_cell": {"a": 5.7, "b": 5.7, "gamma": 90.0}}}, "values": {"surface_energy_J_per_m2": 0.32, "ionisation_energy_eV": 1.68, "electron_affinity_eV": 0.96, "gap_at_face_eV": 0.72, "tensile_surface_stress_averaged_over_directions_N_per_m": 0.8, "outer_atoms_move_out_from_slab_middle_A": {"Ba": -0.01, "O": -0.01}, "moment_within_spheres_of_topmost_atoms_μB": {"V": 0.75}, "their_moment_within_spheres_in_the_crystal_μB": {"V": 0.76}}, "ground_state": {"method": "r²SCAN+U", "program": "dft", "energy_above_hull_meV_per_atom": 52, "magnetic_order": "antiferromagnetic"}, "notes_on_the_results": {"notes": ["The ionisation energy lies outside the usual range, so it may be wrong.", "Shaken and relaxed in DFT, the crystal itself gains a little by distorting, which may have lowered this surface energy by up to 0.02 J/m².", "A calculation of the band edges in HSE06 failed.", "The remaining notes are on the crystal's structure and ground state.", "The lowest calculated mixture of competing phases rests on the fitted energy of V, with which that metal's compounds are usually off by 0.1 eV for each of its atoms, and seldom by over 0.3. Alloys and other metal-rich compounds of V are left out in r²SCAN+U, and one of them might lower the mixture."]}, "run_times": {"this_property": ["The learned potential PET-OMat, first guess at the structure, which DFT may not use (24 atoms): 13 s on 4 vCPUs (Intel Xeon).", "The learned potential PET-OMat, screening and relaxations of candidate slabs, 5 runs: from 8 s (at most 96 atoms) to 6.3 min (at most 200 atoms, 4 faces) on 16 vCPUs, summing to 17 min.", "r²SCAN+U relaxation in a fixed cell, 10 runs (spin-polarised): from 53 s (24 atoms, 16 k-points, cell with vacuum, 6 steps) to 38 min (120 atoms, 6 k-points, cell with vacuum, 22 steps) on 16 vCPUs (AMD EPYC), summing to 1.8 h.", "r²SCAN+U relaxation in a fixed cell (144 atoms, 8 k-points, spin-polarised, cell with vacuum, 12 steps): 25 min on 32 vCPUs (AMD EPYC).", "r²SCAN+U single point, 14 runs (spin-polarised): from 12 s (24 atoms, 100 k-points) to 12 min (120 atoms, 8 k-points, cell with vacuum) on 16 vCPUs (AMD EPYC), summing to 44 min.", "r²SCAN+U single point with band energies, 4 runs (spin-polarised): from 12 s (24 atoms, 75 k-points, bands at 1 k-point) to 18 min (144 atoms, 10 k-points, bands at 14 k-points, cell with vacuum) on 16 vCPUs (AMD EPYC), summing to 27 min.", "r²SCAN+U single point with band energies (24 atoms, 20 k-points, bands at 1 k-point, spin-polarised): 19 s on 4 vCPUs (AMD EPYC).", "HSE06 single point with band energies (24 atoms, 20 k-points, bands at 1 k-point, spin-polarised): 29 s on 16 vCPUs (AMD EPYC).", "HSE06 single point, with its SCF unconverged, 2 runs (24 atoms, 9 k-points, spin-polarised, cell with vacuum): 1.7 to 2.5 min each on 16 vCPUs (AMD EPYC).", "HSE06 single point (48 atoms, 6 k-points, spin-polarised, cell with vacuum): 2.3 h on 16 vCPUs (AMD EPYC).", "r²SCAN+U relaxation in a fixed cell (96 atoms, 8 k-points, spin-polarised, cell with vacuum, 21 steps): 2.9 h on 32 vCPUs (AMD EPYC).", "Together these used 196 vCPU-hours.", "These runs were for 5 cuts of its faces together."]}}